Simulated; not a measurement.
{"material": "amorphous SiO₂/largely crystalline HfO₂ with an oxide layer of 50% Al and 50% Ga", "family": "dipole layers between amorphous silica and largely crystalline hafnia", "design": {"dopant": "Ga", "codopant": "Al", "share": 50}, "added_cations_1e14_per_cm2": {"Al": 3.63, "Ga": 3.63}, "method": "Learned potentials made this structure. NEP89 quenched the two films, and PET-MAD relaxed them, and then, with every mass set to 25 u, melted the middle of the stack at 5000 K, held it at 3200 K for 4.5 ps, cooled it to 1400 K in 9 ps and then to 100 K, and relaxed it. r²SCAN at 500 eV (PAW, Γ point, dipole correction) then relaxed it for up to 12 steps, towards 0.12 eV/Å. Atoms tagged 0 stayed where the potentials put them, and those tagged 2 moved as one body. The undoped stacks' and crystalline oxides' values were calculated beforehand in the DFT code, with the same PAW files. A threshold shift is the vacuum step of a blank, which is the same stack with a layer of HfO₂, less this stack's.", "check_against_measurements": "This method missed its check: for six elements, differences between mean shifts were 0.32 V off, where 0.25 was allowed and predicting no change gives 0.44. That supports a large change's direction, and not its size. The other quantities are unchecked. Measured with Al alone, in other stacks: +40 mV for each 10¹⁴/cm² (Suarez-Segovia et al., IEEE Electron Device Letters), and +0.12 V for 0.56 nm of its oxide (Zheng et al., IEEE Transactions on Electron Devices, 2022). No measured shift was compared for Ga.", "limits": "There is no silicon channel, gate metal or fixed charge, and the layer was put at the interface by hand. The potentials have no explicit long-range electrostatics. PET-MAD's energies favour large dipoles more than r²SCAN's do, so it probably exaggerates differences between layers. The slab's free faces can set its gap. The melt's height is fixed by an assumed volume for each oxide, which the added thickness mostly repeats.", "note": "This is one small glass. Its step scatters from glass to glass by 0.6 to 1.2 V, depending on the layer, so only the mean of many is a prediction. A state's shares are as the DFT code divides it among the atoms, and another division would give other shares.", "zero_of_the_shifts": "The blank only adds HfO₂ to HfO₂, which should shift nothing, yet its vacuum step lies 0.26 ± 0.05 V from that of the stack with no layer, for an unknown cause. So the zero of these shifts is unsure by about that much, and those from the blank were mostly more negative than the measured ones.", "threshold_shift_of_all_cells_V": {"mean": 0.173, "standard_error": 0.076, "cells": 128, "mean_from_the_stack_with_no_layer": 0.437}, "r2SCAN": {"vacuum_step_hafnia_less_silica_eV": -1.5, "slab_gap_eV": 4.168, "highest_filled_state_shares": {"Si": 0.01, "O": 0.94, "Hf": 0.02, "Al": 0.02, "Ga": 0.02}, "lowest_empty_state_shares": {"Si": 0.0, "O": 0.39, "Hf": 0.61, "Al": 0.0, "Ga": 0.0}, "threshold_shift_V": -0.106, "largest_force_left_eV_per_angstrom": 0.12, "dopants": {"Al": {"effective_coordination_number": 4.09, "oxygen_bond_angstrom": 1.793, "share_of_its_oxygens_on_Si": 0.38, "share_of_its_oxygens_on_Hf": 0.62}, "Ga": {"effective_coordination_number": 3.69, "oxygen_bond_angstrom": 1.85, "share_of_its_oxygens_on_Si": 0.23, "share_of_its_oxygens_on_Hf": 0.62}}, "Si_O_Si_bridges": 44, "oxygens_on_one_Si": 8, "O_O_bonds": 0}, "structure_from_the_learned_potentials": {"cell_angstrom": [10.5, 10.5, 29.0], "elements": "Si Si O O Si O O Si O Si Si Si O O O O Si Si O O O O Si O O O O O Si O Si O O O O O Si O Si O Si O O O O O O O O O Si O Si Si Si Si O Si O O O O O Si Si O O O O O O Si O Hf O Hf O O O O O O O O O Hf O Hf Hf O O O O O O Hf Hf O Hf Hf O O O O O O Hf Hf O Hf Hf Hf O O Hf O Hf O O Hf O Hf O O Hf Hf O Hf O O O O O O Hf O O O O Hf O Hf O O O O Al O O O Ga O Ga O O O O Al Ga O Al Al Ga O", "tags": "01100001000110100010110101011010010101101011100000010111000111101101010122212111112121121221121211112112222111212221222222221211222111221122111111111111111111111111", "positions_angstrom": [[4.136, 7.156, 6.558], [8.176, 0.617, 10.485], [8.534, 2.084, 11.113], [8.192, 3.64, 8.876], [0.783, 10.255, 6.21], [3.46, 0.611, 9.242], [5.888, 6.121, 8.776], [3.612, 8.125, 11.842], [10.328, 5.417, 8.154], [1.398, 2.364, 6.703], [1.23, 7.497, 6.129], [6.307, 7.323, 12.673], [8.614, 9.649, 11.07], [1.045, 3.868, 6.279], [2.491, 2.919, 9.813], [9.166, 0.664, 9.075], [3.33, 0.616, 7.634], [4.938, 7.411, 9.173], [4.891, 8.444, 12.911], [4.761, 0.127, 7.095], [9.884, 3.268, 15.199], [5.577, 5.949, 13.045], [5.347, 4.935, 7.754], [3.971, 0.966, 11.725], [4.253, 4.158, 8.663], [7.296, 7.794, 13.818], [7.31, 9.97, 7.311], [1.287, 6.469, 10.126], [8.656, 8.013, 10.924], [4.71, 5.647, 6.438], [8.934, 3.48, 10.36], [0.608, 2.029, 8.084], [0.932, 1.259, 5.574], [1.3, 0.909, 10.594], [3.703, 7.352, 8.116], [3.215, 4.932, 11.119], [5.804, 9.42, 7.379], [5.078, 3.056, 10.807], [9.714, 5.644, 12.438], [8.168, 1.87, 6.929], [1.055, 2.246, 9.659], [9.794, 10.191, 6.806], [6.021, 1.941, 13.041], [6.516, 0.742, 10.659], [2.558, 7.067, 12.422], [0.265, 6.257, 5.685], [1.03, 7.616, 7.758], [5.348, 8.243, 6.311], [2.071, 10.156, 7.228], [5.714, 8.797, 8.883], [7.937, 3.423, 7.302], [0.029, 3.337, 10.199], [8.584, 0.428, 7.553], [2.851, 0.366, 10.715], [3.792, 3.781, 10.145], [1.955, 5.871, 11.488], [6.418, 3.913, 7.126], [10.377, 4.962, 6.592], [2.784, 7.264, 5.701], [4.437, 7.379, 10.678], [9.559, 7.22, 12.022], [8.784, 4.731, 11.419], [9.37, 5.664, 14.036], [0.256, 6.779, 8.923], [5.455, 1.662, 11.569], [7.098, 7.512, 11.233], [2.973, 2.084, 7.005], [9.405, 7.558, 9.513], [0.846, 8.879, 5.358], [0.768, 5.164, 12.332], [8.918, 4.305, 6.348], [9.0, 9.453, 16.326], [3.614, 0.291, 23.578], [10.233, 7.288, 22.114], [6.1, 2.039, 21.814], [8.828, 5.608, 19.51], [6.097, 5.538, 21.821], [2.958, 9.312, 14.874], [6.27, 2.048, 18.664], [7.722, 4.081, 18.719], [5.218, 8.906, 18.04], [4.027, 0.748, 17.695], [0.848, 9.037, 21.822], [10.132, 7.391, 19.895], [0.846, 5.539, 21.827], [0.831, 7.243, 17.943], [7.632, 0.151, 19.115], [2.32, 2.039, 23.206], [6.083, 0.274, 17.424], [8.862, 3.787, 23.582], [8.823, 2.044, 21.618], [9.966, 9.166, 17.726], [5.2, 10.231, 15.59], [3.576, 2.046, 21.622], [10.166, 0.097, 19.922], [10.233, 3.789, 22.111], [3.806, 2.139, 19.364], [1.821, 1.628, 19.052], [0.845, 3.471, 18.683], [8.281, 2.119, 19.444], [6.098, 9.038, 21.819], [2.436, 4.012, 19.659], [7.49, 9.151, 16.936], [3.574, 9.037, 21.625], [3.611, 3.788, 23.58], [8.82, 5.538, 21.626], [2.319, 5.537, 23.211], [3.78, 9.018, 19.418], [3.26, 5.122, 14.889], [8.767, 9.05, 19.493], [2.319, 9.037, 23.209], [3.088, 0.434, 15.938], [8.862, 0.291, 23.572], [8.86, 7.288, 23.584], [7.568, 9.037, 23.207], [5.464, 5.654, 18.0], [10.236, 0.289, 22.105], [6.421, 3.787, 23.632], [3.571, 5.538, 21.624], [7.57, 2.039, 23.202], [3.611, 7.288, 23.579], [4.986, 0.289, 22.108], [6.423, 0.29, 23.632], [1.171, 3.787, 23.638], [3.91, 5.458, 19.424], [7.568, 5.537, 23.209], [4.076, 3.474, 17.639], [6.103, 3.723, 17.427], [1.173, 0.29, 23.632], [1.17, 7.29, 23.642], [6.42, 7.289, 23.634], [9.752, 2.086, 18.061], [4.554, 0.284, 20.054], [2.59, 6.638, 18.473], [4.982, 3.788, 22.107], [8.822, 9.035, 21.624], [4.948, 3.773, 20.05], [4.635, 7.283, 20.065], [0.848, 2.04, 21.819], [4.983, 7.286, 22.108], [7.678, 7.276, 19.059], [6.381, 7.302, 17.29], [9.828, 3.693, 20.08], [1.936, 9.226, 18.599], [6.414, 1.978, 16.237], [5.74, 4.231, 15.386], [4.614, 8.774, 14.781], [3.646, 2.176, 15.081], [9.481, 8.426, 15.242], [2.772, 9.335, 11.22], [5.545, 2.445, 14.683], [1.424, 3.753, 16.753], [0.15, 4.841, 15.585], [7.788, 6.387, 16.285], [1.16, 0.703, 16.663], [8.951, 0.48, 15.891], [10.41, 5.402, 18.342], [8.519, 7.046, 14.825], [10.142, 1.793, 16.183], [0.639, 6.471, 16.162], [4.897, 5.654, 14.658], [0.854, 0.184, 18.484], [3.123, 3.768, 16.024], [5.122, 7.25, 15.547]]}, "structure_after_r2SCAN": {"cell_angstrom": [10.5, 10.5, 29.0], "elements": "Si Si O O Si O O Si O Si Si Si O O O O Si Si O O O O Si O O O O O Si O Si O O O O O Si O Si O Si O O O O O O O O O Si O Si Si Si Si O Si O O O O O Si Si O O O O O O Si O Hf O Hf O O O O O O O O O Hf O Hf Hf O O O O O O Hf Hf O Hf Hf O O O O O O Hf Hf O Hf Hf Hf O O Hf O Hf O O Hf O Hf O O Hf Hf O Hf O O O O O O Hf O O O O Hf O Hf O O O O Al O O O Ga O Ga O O O O Al Ga O Al Al Ga O", "tags": "01100001000110100010110101011010010101101011100000010111000111101101010122212111112121121221121211112112222111212221222222221211222111221122111111111111111111111111", "positions_angstrom": [[4.136, 7.156, 6.558], [8.172, 0.602, 10.454], [8.501, 2.061, 11.107], [8.192, 3.64, 8.876], [0.783, 10.255, 6.21], [3.46, 0.611, 9.242], [5.888, 6.121, 8.776], [3.573, 8.095, 11.806], [10.328, 5.417, 8.154], [1.398, 2.364, 6.703], [1.23, 7.497, 6.129], [6.297, 7.298, 12.523], [8.614, 9.648, 11.062], [1.045, 3.868, 6.279], [2.474, 2.916, 9.788], [9.166, 0.664, 9.075], [3.33, 0.616, 7.634], [4.938, 7.411, 9.173], [4.901, 8.406, 12.8], [4.761, 0.127, 7.095], [9.834, 3.228, 14.953], [5.609, 5.896, 12.84], [5.347, 4.935, 7.754], [3.988, 0.894, 11.693], [4.253, 4.158, 8.663], [7.271, 7.764, 13.681], [7.31, 9.97, 7.311], [1.283, 6.452, 10.12], [8.659, 8.02, 10.87], [4.71, 5.647, 6.438], [8.915, 3.447, 10.345], [0.608, 2.029, 8.084], [0.932, 1.259, 5.574], [1.297, 0.898, 10.593], [3.703, 7.352, 8.116], [3.206, 4.894, 11.124], [5.804, 9.42, 7.379], [5.056, 2.999, 10.761], [9.696, 5.619, 12.346], [8.168, 1.87, 6.929], [1.047, 2.232, 9.659], [9.794, 10.191, 6.806], [6.14, 1.811, 12.878], [6.511, 0.703, 10.496], [2.536, 7.037, 12.404], [0.265, 6.257, 5.685], [1.03, 7.616, 7.758], [5.348, 8.243, 6.311], [2.071, 10.156, 7.228], [5.714, 8.797, 8.883], [7.937, 3.423, 7.302], [0.009, 3.296, 10.216], [8.584, 0.428, 7.553], [2.836, 0.331, 10.698], [3.78, 3.759, 10.13], [1.948, 5.835, 11.475], [6.418, 3.913, 7.126], [10.377, 4.962, 6.592], [2.784, 7.264, 5.701], [4.394, 7.339, 10.651], [9.546, 7.2, 11.961], [8.753, 4.73, 11.346], [9.314, 5.594, 13.92], [0.256, 6.779, 8.923], [5.465, 1.585, 11.451], [7.094, 7.521, 11.101], [2.973, 2.084, 7.005], [9.415, 7.584, 9.468], [0.846, 8.879, 5.358], [0.746, 5.125, 12.292], [8.918, 4.305, 6.348], [9.008, 9.393, 16.043], [3.641, 0.179, 23.237], [10.261, 7.177, 21.774], [6.127, 1.928, 21.474], [8.86, 5.511, 19.166], [6.125, 5.427, 21.481], [2.975, 9.179, 14.696], [6.267, 1.953, 18.412], [7.751, 3.978, 18.415], [5.193, 8.826, 17.722], [4.031, 0.702, 17.38], [0.876, 8.926, 21.481], [10.166, 7.286, 19.538], [0.873, 5.428, 21.487], [0.861, 7.194, 17.616], [7.65, 0.068, 18.846], [2.348, 1.928, 22.866], [6.086, 0.2, 17.178], [8.89, 3.676, 23.242], [8.85, 1.933, 21.278], [9.994, 9.138, 17.424], [5.231, 10.17, 15.333], [3.603, 1.934, 21.282], [10.193, -0.001, 19.609], [10.261, 3.677, 21.771], [3.79, 2.032, 19.05], [1.818, 1.534, 18.719], [0.856, 3.374, 18.342], [8.303, 2.024, 19.141], [6.126, 8.926, 21.478], [2.423, 3.916, 19.338], [7.522, 9.072, 16.709], [3.602, 8.925, 21.285], [3.639, 3.677, 23.24], [8.848, 5.426, 21.285], [2.347, 5.426, 22.87], [3.758, 8.884, 19.101], [3.296, 5.031, 14.586], [8.779, 8.96, 19.171], [2.347, 8.926, 22.869], [3.093, 0.372, 15.645], [8.89, 0.18, 23.232], [8.888, 7.177, 23.244], [7.596, 8.926, 22.866], [5.472, 5.548, 17.735], [10.264, 0.178, 21.765], [6.448, 3.676, 23.292], [3.598, 5.426, 21.284], [7.598, 1.928, 22.862], [3.638, 7.176, 23.239], [5.014, 0.178, 21.767], [6.451, 0.179, 23.292], [1.198, 3.676, 23.298], [3.902, 5.356, 19.112], [7.596, 5.426, 22.869], [4.069, 3.393, 17.34], [6.109, 3.627, 17.185], [1.201, 0.178, 23.292], [1.198, 7.179, 23.301], [6.448, 7.178, 23.294], [9.767, 1.957, 17.745], [4.555, 0.155, 19.711], [2.605, 6.611, 18.209], [5.01, 3.677, 21.766], [8.85, 8.923, 21.284], [4.955, 3.678, 19.714], [4.685, 7.177, 19.728], [0.876, 1.929, 21.478], [5.011, 7.175, 21.768], [7.679, 7.191, 18.831], [6.38, 7.21, 17.107], [9.857, 3.603, 19.741], [1.941, 9.164, 18.24], [6.47, 1.89, 16.009], [5.777, 4.146, 15.149], [4.638, 8.678, 14.64], [3.689, 2.093, 14.776], [9.504, 8.337, 14.995], [2.728, 9.297, 11.18], [5.595, 2.35, 14.472], [1.44, 3.662, 16.411], [0.153, 4.778, 15.337], [7.822, 6.317, 16.133], [1.16, 0.65, 16.325], [8.941, 0.4, 15.556], [10.414, 5.303, 17.967], [8.49, 6.986, 14.66], [10.125, 1.716, 15.854], [0.731, 6.4, 15.855], [4.93, 5.566, 14.434], [0.836, 0.108, 18.142], [3.144, 3.677, 15.711], [5.137, 7.139, 15.353]]}, "run_times": ["melt and quench of 2 cells with the learned potential PET-MAD, 64 runs (164 atoms): 2,013 to 5,082 s each on 4 vCPUs (AMD EPYC, Intel Xeon).", "r²SCAN relaxation, 128 runs (164 atoms): 107 to 628 s each on 16 vCPUs (AMD EPYC, Intel Xeon).", "HSE06 single point, 4 runs (164 atoms): 346 to 918 s each on 16 vCPUs (AMD EPYC, Intel Xeon)."]}